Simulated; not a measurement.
{"formula": "Zn8TeSe7", "space_group": "F-43m", "property": "core-level shift in X-ray photoemission", "of": {"line": "Se 3d", "reference": "2H-NbSe₂, in space group 194"}, "method": {"name": "r²SCAN without spin–orbit coupling, with a core electron taken out of one atom in a supercell of 64 atoms, and the valence electrons relaxed (ΔSCF). Our own script subtracts the reference crystal's result", "program": "VASP 6.6.1, with our DFT code and pydefect 0.10.1 for a charged supercell's images", "known_error": "In our tests on 31 lines of mostly covalent crystals with a gap and no oxygen or halogen, it missed the measured shifts by 0.3 eV on average, usually too high, and by about 0.9 in diamond, AlN and ZnS, while in ionic oxides most shifts were about 1 eV too high."}, "notes": ["The hole leaves the supercell charged. The screening part includes a correction of +0.27 eV for its periodic images, with the electrons' permittivity of 6.6 that our DFT code gives in r²SCAN.", "Counted from the valence band's top, as the known error's measurements of such crystals are too, a shift tells as much of that top as of the atom's charge. Counted from the Fermi level, as most spectra are, the line would lie higher by up to that top's real distance from the conduction band. The top is r²SCAN's, whose error differs between kinds of state, so a small shift between two crystals with unlike tops may be the functional's.", "If the valence band's top is mainly of the p states of Te, spin–orbit coupling would raise it, and the shift with it, by tenths of an eV.", "The sites of Se are numbered as the structure lists them, and a value without a site is the mean over its atoms.", "A positive shift is a higher binding energy than the reference's. The initial-state part is from the level's depth in the ground state, and the screening part is positive where the hole is screened less well than in the reference. Satellites, vibrations and surfaces are left out.", "The level's depth is from the crystal's own cell, and the screening part from two runs of the supercell with the same settings, with the hole and without. There the hole's atom is a species of its own, and the others may have softer PAW files.", "The reference was calculated at its measured structure.", "The remaining notes are on the crystal's structure and ground state.", "The gap in r²SCAN is typically 20 to 30% too narrow, by our tests.", "With spin–orbit coupling a gap in r²SCAN is usually too narrow, so it needn't be nearer the real one than the gap without."], "values": {"binding_energy_from_the_valence_band_top_eV": 53.62, "binding_energy_shift_eV": 0.52, "initial_state_part_eV": -0.23, "screening_part_eV": 0.75, "binding_energy_from_the_valence_band_top_by_site_eV": {"Se1": 53.68, "Se2": 53.61}, "binding_energy_shift_by_site_eV": {"Se1": 0.58, "Se2": 0.51}, "initial_state_part_by_site_eV": {"Se1": -0.18, "Se2": -0.24}, "screening_part_by_site_eV": {"Se1": 0.75, "Se2": 0.75}, "counted_from": "the valence band's top", "reference_counted_from": "the Fermi level"}, "structure": {"cell": {"a": 11.449}, "sites": [["Zn", "16e", 0.1299, 0.1299, 0.1299], ["Zn", "16e", 0.6247, 0.6247, 0.6247], ["Te", "4a", 0, 0, 0], ["Se", "4b", 0.5, 0.5, 0.5], ["Se", "24g", 0.5005, 0.25, 0.25]], "relaxed_in": "r²SCAN", "starting_structure": "an ordered model of a disordered alloy, made by putting other elements into a structure from the Materials Project or the Crystallography Open Database and relaxing it with the learned potential PET-OMat"}, "ground_state": {"method": "r²SCAN", "program": "our DFT code", "energy_above_hull_meV_per_atom": 13, "magnetic_order": "none"}, "run_times": {"this_property": ["Our DFT code, r²SCAN DFPT permittivity and Born charges with their ground state (16 atoms, 4×4×4 k-mesh, further k-points of its own for the field's response): 39 s on 16 vCPUs (AMD EPYC).", "pydefect, image-charge correction: 2 s on 4 vCPUs (AMD EPYC).", "Its runs, timed or not, include those on its reference."]}}